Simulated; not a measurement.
{"material": "amorphous Zr₂Al₂O₇", "defect": "interstitial Br", "method": "These results are calculated by density functional theory, in the hybrid HSE06 unless a key names another functional. The film is modelled by 6 periodic cells, with no surface, which were chosen from 8 for a low energy and a wide gap. First the learned potential PET-MAD-S 1.6 quenched them from the melt at about 60 K/ps, with springs to keep hot anions from pairing. r²SCAN then aged each by keeping whichever of over 100 local disturbances lowered it, and r²SCAN+rVV10 relaxed it to zero stress. Plain r²SCAN then relaxed its atoms once more. Each site is a random hollow of a cell. The film only relaxes about the defect, and isn't melted or annealed with it, so an impurity that was there during growth may be bonded otherwise. The search can move the defect by a bond or more, and to another place at each charge. Our plane-wave PAW DFT code relaxed each charge at fixed volume and spin, first in r²SCAN (500 eV) from distorted starts and from the neighbouring charges' structures, and then in HSE06 (450 eV) from the best of those, at Γ. Spin–orbit coupling and zero-point motion are left out. Charged cells have Kumagai and Oba's correction, and vertical levels that of Gake et al., both in our own code, with the film's dielectric constants from perturbation theory in r²SCAN, at Γ in one to three of its cells.", "known_error": "In our tests, mostly on vacancies, H and main-group guests in oxides and nitrides, a site's thermodynamic level in HSE06 moved by 0.05 eV in VASP at the same structures (root mean square), by 0.2 in a cell four times as large, and by 0.2 with 60% more starts, which moved a mean of six sites by 0.1. Most hardly moved, and a few by 1 eV or more. Those starts moved HSE06's vertical levels by 0.4 eV, and formation energies in both HSE06 and r²SCAN by 0.2, apart from two sites in Si₃N₄. Where we compared them, HSE06's gaps of such cells lay from about 1.5 eV under measured ones (SiO₂ and AlN) to about 1 over (Nb₂O₅), so whether a level near an edge is in a real film's gap isn't settled.", "check_against_measurements": "In HSE06, eleven vertical levels in amorphous oxides were 0.9 eV from measured absorption, photoemission and detrapping energies (root mean square), which misses our bar of 0.6, though an absorption also has the attraction that these leave out. The error in a change was 1.2 eV, against 2.1 for predicting none. HSE06's thermodynamic levels in two silicate glasses failed against redox potentials in melts: under 80% of pairs were in order, and changes were worse than predicting none. A melt compensates each charge and these cells don't, and the errors follow the defect's charge, by about 1 eV for each unit.", "definitions": "A level is the Fermi level at which two relaxed charges are equal in energy, whatever barrier lies between them. A vertical level keeps the atoms of its first charge, and has no attraction between electron and hole. Each method's edges are its own highest filled and lowest empty levels of the same cell with nothing added. They can be tail states, and they and the film's own traps can lie on the miscoordinated atoms that a fast quench leaves. U is the level at which a charge gains an electron less that at which it loses one. It is given only at sites where every carrier is on or beside the defect, so its mean needn't be the difference of the mean levels. A carrier counts as spread if under about half of it lies in a sphere of 15 atoms' volume. So small a cell can't hold a shallow, hydrogen-like state. A state with no unpaired electron is spin-restricted. Each method has its own state of each charge, which is the lowest that it found, except that one with a spread carrier has to be 0.7 eV lower to count, and one with a carrier trapped elsewhere 0.5 eV. Charges that weren't tried can be lower, as the film itself can trap further carriers. A bond is any contact within 0.45 Å of the covalent radii's sum that no third atom bridges at over 80°. Formation energies have the Fermi level at the method's own valence edge, and exchange atoms with solid Br₂. They leave out what the glass itself gained, where undoing the defect shows a gain. An atom's spin or share is that in its Voronoi cell.", "charges_tried": ["+1", "0", "−1"], "site": "5 of 6", "place_angstrom": [10.12, 7.25, 5.64], "the_host_cells_atoms_by_number_of_bonds_in_r2scan": {"Al": {"4": 6, "5": 8, "6": 6}, "O": {"2": 1, "3": 45, "4": 22, "5": 2}, "Zr": {"5": 1, "6": 5, "7": 12, "8": 2}}, "structure_before_relaxing_made_from_the_r2scan_host": {"lattice_angstrom": [[10.869, -0.009, 0.049], [-0.009, 10.993, -0.006], [0.049, -0.006, 10.431]], "positions_angstrom": {"Al1": [4.54, 2.2, 2.85], "Al2": [7.23, 6.58, 1.4], "Al3": [8.77, 4.85, 7.53], "Al4": [7.01, 7.08, 8.87], "Al5": [2.07, 6.8, 0.19], "Al6": [7.71, 7.57, 6.02], "Al7": [2.4, 2.73, 5.15], "Al8": [10.61, 6.17, 1.85], "Al9": [3.78, 3.19, 8.09], "Al10": [0.81, 1.35, 6.95], "Al11": [2.2, 9.69, 9.17], "Al12": [6.32, 4.21, 2.94], "Al13": [1.89, 7.08, 7.37], "Al14": [0.9, 4.27, 7.18], "Al15": [6.48, 4.08, 9.86], "Al16": [10.73, 0.27, 9.33], "Al17": [2.63, 1.6, 0.32], "Al18": [9.0, 5.16, 4.29], "Al19": [6.86, 0.26, 3.56], "Al20": [4.09, 6.06, 8.89], "O21": [10.3, 10.08, 3.22], "O22": [1.22, 5.75, 6.29], "O23": [7.69, 0.36, 1.95], "O24": [5.91, 7.18, 5.48], "O25": [10.47, 1.78, 8.33], "O26": [1.42, 1.98, 3.73], "O27": [4.53, 3.98, 2.56], "O28": [4.63, 10.39, 7.67], "O29": [9.18, 8.86, 5.87], "O30": [0.25, 7.78, 7.9], "O31": [10.21, 2.39, 2.43], "O32": [8.55, 1.32, 4.14], "O33": [1.42, 8.1, 5.55], "O34": [4.32, 8.1, 2.23], "O35": [5.29, 10.44, 3.0], "O36": [7.63, 3.9, 8.44], "O37": [5.32, 7.36, 8.68], "O38": [1.88, 6.07, 2.02], "O39": [0.51, 9.73, 10.02], "O40": [10.82, 4.63, 1.04], "O41": [3.54, 6.63, 4.18], "O42": [6.42, 0.64, 5.35], "O43": [9.19, 2.91, 10.43], "O44": [3.74, 6.48, 6.97], "O45": [0.26, 7.19, 0.34], "O46": [8.87, 6.48, 2.0], "O47": [2.47, 8.55, 0.35], "O48": [7.41, 9.53, 4.18], "O49": [6.85, 8.86, 7.02], "O50": [2.08, 10.28, 2.38], "O51": [0.95, 1.31, 10.34], "O52": [6.52, 2.17, 9.91], "O53": [3.2, 10.86, 10.04], "O54": [3.78, 2.18, 9.52], "O55": [10.35, 4.6, 8.26], "O56": [3.42, 3.81, 6.41], "O57": [3.84, 1.22, 1.6], "O58": [3.95, 1.98, 4.45], "O59": [6.32, 2.14, 3.16], "O60": [8.75, 4.31, 5.85], "O61": [2.49, 1.23, 6.31], "O62": [0.74, 2.95, 6.05], "O63": [5.01, 1.94, 7.36], "O64": [8.09, 3.92, 3.42], "O65": [10.67, 5.2, 3.64], "O66": [2.02, 3.2, 0.94], "O67": [2.32, 4.39, 4.16], "O68": [6.96, 5.92, 10.2], "O69": [0.12, 7.64, 2.97], "O70": [9.61, 9.98, 8.11], "O71": [7.2, 0.06, 8.56], "O72": [9.12, 0.4, 10.19], "O73": [4.91, 4.48, 8.81], "O74": [3.83, 6.16, 0.27], "O75": [8.26, 1.65, 6.8], "O76": [1.89, 3.52, 8.45], "O77": [9.44, 9.06, 1.13], "O78": [2.25, 6.23, 8.94], "O79": [1.17, 10.76, 7.96], "O80": [8.04, 6.51, 7.5], "O81": [5.61, 10.26, 0.19], "O82": [6.89, 3.91, 1.23], "O83": [6.0, 4.2, 4.88], "O84": [10.73, 0.31, 5.83], "O85": [6.07, 6.02, 2.65], "O86": [2.76, 8.61, 7.89], "O87": [4.41, 9.47, 5.24], "O88": [7.09, 8.33, 1.95], "O89": [8.47, 6.82, 4.56], "O90": [7.97, 8.31, 9.63], "Zr91": [5.14, 0.71, 9.17], "Zr92": [10.55, 0.92, 3.88], "Zr93": [4.37, 0.57, 5.95], "Zr94": [3.9, 10.02, 1.46], "Zr95": [7.96, 10.5, 6.7], "Zr96": [8.28, 1.89, 8.83], "Zr97": [4.37, 5.26, 5.45], "Zr98": [0.68, 9.19, 1.63], "Zr99": [0.15, 9.37, 6.51], "Zr100": [9.99, 8.29, 9.5], "Zr101": [1.05, 3.66, 2.59], "Zr102": [7.61, 10.09, 0.36], "Zr103": [0.35, 3.29, 9.92], "Zr104": [8.88, 8.44, 3.13], "Zr105": [4.71, 8.46, 6.99], "Zr106": [7.42, 2.65, 5.23], "Zr107": [8.27, 2.4, 1.75], "Zr108": [3.98, 5.94, 2.19], "Zr109": [5.53, 8.5, 3.76], "Zr110": [1.43, 6.46, 4.34], "Br111": [10.12, 7.25, 5.64]}}, "gap_in_hse06_ev": 4.98, "gap_in_r2scan_ev": 3.8, "levels": [{"charges": "+1/0", "above_valence_edge_in_hse06_ev": 1.88, "below_conduction_edge_in_hse06_ev": 3.1, "above_valence_edge_in_r2scan_ev": 0.96}, {"charges": "0/−1", "above_valence_edge_in_hse06_ev": 1.15, "below_conduction_edge_in_hse06_ev": 3.83, "above_valence_edge_in_r2scan_ev": 0.44}, {"charges": "+1/−1", "above_valence_edge_in_hse06_ev": 1.51, "below_conduction_edge_in_hse06_ev": 3.46, "above_valence_edge_in_r2scan_ev": 0.7}], "vertical_levels": [{"from_charge": "+1", "to_charge": "0", "above_valence_edge_in_hse06_ev": 4.65, "below_conduction_edge_in_hse06_ev": 0.33}, {"from_charge": "0", "to_charge": "+1", "above_valence_edge_in_hse06_ev": -0.21, "below_conduction_edge_in_hse06_ev": 5.18, "notes_on_hse06": ["Here it lies within the valence band."]}, {"from_charge": "0", "to_charge": "−1", "above_valence_edge_in_hse06_ev": 2.95, "below_conduction_edge_in_hse06_ev": 2.02}, {"from_charge": "−1", "to_charge": "0", "above_valence_edge_in_hse06_ev": -0.1, "below_conduction_edge_in_hse06_ev": 5.08, "notes_on_hse06": ["Here it lies within the valence band."]}], "u_by_charge_in_hse06_ev": {"0": -0.73}, "states_in_hse06": [{"charge": "+1", "unpaired_electrons": 0, "carriers": "on or beside the defect", "lowest_of_the_charges_tried_at_fermi_levels": "below 1.51 eV", "formation_energy_in_r2scan_ev": 2.51, "correction_included_in_hse06_ev": 0.34, "bonds_of_the_added_Br": "O at 1.84, O at 2.21, Zr at 2.63, Al at 2.64 Å", "new_bonds_between_anions": ["O30–Br111 at 1.84 Å"], "other_minima": [{"uncorrected_energy_over_this_in_hse06_ev": 0.21, "unpaired_electrons": 0}], "unpaired_electrons_tried_in_either_method": [0, 2], "starts": {"HSE06": 2, "r²SCAN": 21}, "largest_force_ev_per_angstrom": 0.037, "relaxed_positions_of_atoms_that_moved_over_0.15_angstrom": {"Al3": [8.77, 4.57, 7.52], "Al6": [7.3, 7.14, 6.01], "Al16": [10.87, 0.33, 9.44], "O21": [10.39, 10.25, 3.02], "O24": [5.68, 7.05, 5.38], "O29": [9.5, 9.25, 5.32], "O30": [0.41, 7.92, 7.97], "O36": [7.67, 3.69, 8.49], "O43": [9.23, 2.54, 10.47], "O46": [8.87, 6.41, 2.24], "O49": [6.94, 8.68, 6.82], "O50": [2.19, 10.1, 2.5], "O52": [6.57, 2.01, 9.89], "O55": [10.36, 4.38, 8.27], "O70": [9.56, 9.84, 7.76], "O71": [7.12, 0.03, 8.26], "O72": [9.16, -0.14, 9.99], "O77": [9.41, 8.94, 1.23], "O80": [7.7, 6.17, 7.49], "O84": [10.95, 0.43, 5.76], "O89": [8.42, 6.86, 4.7], "Zr95": [7.95, 10.41, 6.43], "Zr96": [8.27, 1.65, 8.76], "Zr97": [4.26, 5.19, 5.36], "Zr99": [0.25, 9.54, 6.4], "Zr100": [9.86, 8.64, 9.62], "Zr102": [7.51, 9.93, 0.59], "Zr104": [8.98, 8.53, 3.34], "Br111": [9.73, 7.03, 7.55]}}, {"charge": "0", "unpaired_electrons": 1, "carriers": "on or beside the defect", "formation_energy_in_r2scan_ev": 3.47, "bonds_of_the_added_Br": "O at 2.26, Al at 2.57, Al at 2.73, Zr at 2.76 Å", "atoms_with_most_spin": [{"atom": "O30", "spin": 0.4, "from_the_added_atom_angstrom": 2.3, "bonds": "Al at 1.88, Zr at 2.13, Zr at 2.21, Br at 2.26 Å"}, {"atom": "Br111", "spin": 0.39}, {"atom": "O80", "spin": 0.12, "from_the_added_atom_angstrom": 2.5, "bonds": "Al at 1.79, Al at 1.80, Al at 1.90 Å"}], "unpaired_electrons_tried_in_either_method": [1], "starts": {"HSE06": 2, "r²SCAN": 20}, "largest_force_ev_per_angstrom": 0.025, "relaxed_positions_of_atoms_that_moved_over_0.15_angstrom": {"Al3": [8.72, 4.68, 7.53], "Al4": [6.92, 6.97, 8.96], "Al6": [7.3, 7.11, 6.04], "Al16": [10.86, 0.34, 9.43], "O21": [10.37, 10.26, 2.97], "O24": [5.68, 7.07, 5.36], "O29": [9.48, 9.32, 5.27], "O30": [0.61, 8.13, 8.12], "O36": [7.7, 3.69, 8.51], "O43": [9.23, 2.54, 10.48], "O46": [8.86, 6.39, 2.23], "O49": [6.95, 8.68, 6.82], "O50": [2.18, 10.09, 2.47], "O52": [6.56, 2.02, 9.88], "O55": [10.34, 4.42, 8.29], "O70": [9.52, 9.84, 7.76], "O71": [7.13, 0.04, 8.28], "O72": [9.15, -0.1, 9.97], "O77": [9.4, 8.92, 1.2], "O80": [7.42, 6.06, 7.48], "O84": [10.98, 0.41, 5.77], "O86": [2.91, 8.63, 7.91], "Zr95": [7.94, 10.41, 6.41], "Zr96": [8.28, 1.67, 8.74], "Zr99": [0.22, 9.51, 6.43], "Zr100": [9.9, 8.56, 9.54], "Zr102": [7.55, 9.92, 0.52], "Zr104": [8.95, 8.54, 3.31], "Br111": [9.74, 7.03, 7.25]}}, {"charge": "−1", "unpaired_electrons": 0, "lowest_of_the_charges_tried_at_fermi_levels": "above 1.51 eV", "formation_energy_in_r2scan_ev": 3.91, "correction_included_in_hse06_ev": -0.12, "bonds_of_the_added_Br": "Al at 2.54, Al at 2.55, Zr at 2.85, Zr at 2.86 Å", "unpaired_electrons_tried_in_either_method": [0], "starts": {"HSE06": 1, "r²SCAN": 11}, "largest_force_ev_per_angstrom": 0.027, "relaxed_positions_of_atoms_that_moved_over_0.15_angstrom": {"Al4": [6.92, 6.96, 8.97], "Al6": [7.38, 7.11, 6.07], "Al11": [2.11, 9.57, 9.14], "Al13": [2.02, 7.2, 7.38], "Al16": [10.84, 0.36, 9.44], "Al18": [8.93, 5.25, 4.17], "O21": [10.37, 10.28, 2.97], "O24": [5.72, 7.08, 5.38], "O28": [4.77, 10.39, 7.57], "O29": [9.47, 9.37, 5.28], "O30": [0.78, 8.32, 8.28], "O36": [7.72, 3.72, 8.52], "O39": [0.52, 9.86, 10.18], "O43": [9.23, 2.59, 10.49], "O46": [8.86, 6.38, 2.2], "O49": [6.98, 8.69, 6.83], "O50": [2.19, 10.09, 2.47], "O70": [9.52, 9.84, 7.8], "O71": [7.15, 0.04, 8.31], "O72": [9.13, 0.0, 9.99], "O77": [9.4, 8.92, 1.19], "O80": [7.31, 6.03, 7.5], "O84": [10.99, 0.41, 5.79], "O86": [3.03, 8.66, 7.88], "O89": [8.3, 6.88, 4.58], "Zr95": [7.95, 10.42, 6.42], "Zr96": [8.28, 1.7, 8.75], "Zr100": [9.97, 8.5, 9.51], "Zr102": [7.58, 9.93, 0.47], "Zr104": [8.93, 8.55, 3.3], "Br111": [9.73, 7.04, 7.06]}}]}